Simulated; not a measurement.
{"formula": "Tl2AgMnBr5", "space_group": "Cmc2_1", "property": "orbital make-up of the electronic states", "method": {"name": "r²SCAN+U+rVV10 (U = 1.7 eV on Mn), with Löwdin's projections of the states", "program": "our DFT code", "known_error": "In our tests on eleven compounds of Cr to Ni, VASP's U, which acts on other orbitals than our DFT code's, gave the d states 1 to 9 points more of the valence edge, in one made the lowest empty state another band's, and moved the d states' centre up by up to 0.4 eV and the anion's p down by up to 0.6 in the five where those were compared, while another choice of orbitals often changes a share by 10 to 60% of itself."}, "notes": ["Our DFT code projects the states on free atoms' orbitals, made orthogonal by Löwdin's method, and our own script averages over energy, so counts and shares are approximate.", "A shell's centre is the mean energy of the middle 80% of its filled states, over all its element's atoms, and its marks are the means around their 10% and 90% points. Its count includes its share of the bonds, so a formally empty shell has one too.", "Energies are from the valence-band top, and states are counted down to −12 eV, or −17 for Tl 6s, Tl 6p and Br 4p. A shell may have gaps between its marks, so its centre is a mean and needn't be a level. Weight in a distant band can pull a mark far out, and the centre too.", "The U lowers the filled states of the shell that it acts on and raises the empty ones, so these figures depend on its size.", "The shares of the highest filled and the lowest empty state are means over any states that are degenerate with them. Those within 0.3 eV can differ, since a flatter band nearby can outweigh that state.", "The rest of the states lies in shells that aren't named, such as most elements' outer s, or in no orbital, as between the atoms. Most metals' empty p shells aren't projected on, so their neighbours' counts and shares take in part of that weight.", "These states are calculated without spin–orbit coupling, which would split Br 4p and Tl 6p.", "The remaining notes are on the crystal's structure and ground state.", "In our tests on five chlorides and bromides, the gap in r²SCAN with a U was up to 1.5 eV too narrow.", "With spin–orbit coupling a gap in r²SCAN+U+rVV10 is usually too narrow, so it needn't be nearer the real one than the gap without.", "r²SCAN+U+rVV10 can choose the wrong magnetic order, or give one to a crystal that really has none."], "caution": "The crystal's structure or ground state is in some doubt; see the notes after the results.", "structure": {"cell": {"a": 4.102, "b": 18.445, "c": 13.859}, "sites": [["Tl", "4a", 0, 0.1102, 0], ["Tl", "4a", 0, 0.1377, 0.3812], ["Ag", "4a", 0, 0.4905, 0.2338], ["Mn", "4a", 0, 0.2043, 0.6761], ["Br", "4a", 0, 0.0612, 0.6341], ["Br", "4a", 0, 0.2846, 0.0445], ["Br", "4a", 0, 0.3107, 0.3057], ["Br", "4a", 0, 0.3515, 0.6878], ["Br", "4a", 0, 0.492, 0.9188]], "relaxed_in": "r²SCAN+U+rVV10 (U = 1.7 eV on Mn)", "starting_structure": "a calculated one from the Alexandria database"}, "values": {"filled_shells": {"Tl 6s": {"electrons_per_atom": 1.9, "centre_eV": -3.78, "lower_mark_eV": -5.3, "upper_mark_eV": -0.7}, "Tl 6p": {"electrons_per_atom": 0.9, "centre_eV": null, "lower_mark_eV": null, "upper_mark_eV": -1.3}, "Ag 4d": {"electrons_per_atom": 9.9, "centre_eV": -2.25, "lower_mark_eV": -3.6, "upper_mark_eV": -0.7}, "Mn 3d": {"electrons_per_atom": 5.2, "centre_eV": -3.79, "lower_mark_eV": -4.5, "upper_mark_eV": -1.8}, "Br 4p": {"electrons_per_atom": 5.5, "centre_eV": -2.32, "lower_mark_eV": -4.3, "upper_mark_eV": -0.7}}, "shares_within_0.3_eV_of_the_valence_band_top_percent": {"Br 4p": 61, "Ag 4d": 28, "Tl 6s": 8, "Mn 3d": 1, "Tl 6p": 1, "the rest": 1}, "shares_within_0.3_eV_of_the_conduction_band_bottom_percent": {"Tl 6p": 77, "Br 4p": 6, "Mn 3d": 3, "Tl 6s": 1, "the rest": 13}, "shares_of_the_highest_filled_state_percent": {"Br 4p": 64, "Tl 6s": 30, "Ag 4d": 4, "Tl 6p": 1, "Mn 3d": 1, "the rest": 1}, "shares_of_the_lowest_empty_state_percent": {"Tl 6p": 81, "Br 4p": 5, "Mn 3d": 2, "the rest": 12}}, "ground_state": {"method": "r²SCAN+U+rVV10", "program": "our DFT code", "energy_above_hull_meV_per_atom": 32, "magnetic_order": "antiferromagnetic"}, "notes_on_the_results": {"notes": ["Part of Tl 6p lies far down, among the s bands, which pull its lower mark down to −14.6 eV, and can pull its centre too, which comes out at −4.76 eV, so neither is given as a value.", "The remaining notes are on the crystal's structure and ground state.", "The crystal's relaxation moved far from the starting structure.", "The ground state's band edges weren't searched for again with spin–orbit coupling, so its gap with that may be too wide."]}, "run_times": {"this_property": ["Our DFT code, r²SCAN+U+rVV10 single point with density of states (36 atoms, 54 k-points, 168-point k-mesh for the density of states, spin-polarised): 11 min on 16 vCPUs (Intel Xeon)."]}}